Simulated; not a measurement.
{"formula": "Ag2HgGeS4", "space_group": "I-42m", "property": "point defect", "of": {"defect": "Ag on Hg's site"}, "method": {"name": "r²SCAN supercell at one k-point, searched from several starting structures in PBEsol, corrected for its size, and set against HSE06's band edges", "program": "VASP 6.6.1, with our DFT code for the band edges and the permittivity, and pydefect 0.10.1 for the correction"}, "notes": ["Charges from +3 to −3 were calculated, in a supercell of 48 atoms whose images lie 10.6 Å apart. There, at one mean-value k-point, away from Γ, VASP relaxed 23 defect structures with PBEsol, and then, with r²SCAN, the best at each charge that the defect held. A relaxation stops, often at its first step in the second functional, once it is predicted to gain under 4 meV more in the first or 8 meV in the second, and that gain is counted. One that runs out of steps may have up to 50 meV left. The size correction (after Kumagai and Oba) uses a static permittivity of 10.2 to 15.4 by axis, from our DFT code's perturbation theory with r²SCAN. That functional gives this crystal a direct gap of only 0.55 eV, so the permittivity is a rough one, from a coarse k-mesh that avoids the points of high symmetry.", "Where Ag has a partly filled d or f shell, its levels are less sure, since r²SCAN misplaces such a shell.", "Only the nearest neighbours are listed, so longer bonds may be left out.", "The remaining notes are on the crystal's structure and ground state.", "r²SCAN puts Cu's and Ag's filled d levels too high, so such a compound's gap is typically 0.6 to 1.1 eV too narrow, and can close."], "caution": "Some of these results are doubtful; see the notes after them.", "structure": {"cell": {"a": 5.627, "c": 11.701}, "sites": [["Ag", "4d", 0, 0.5, 0.25], ["Hg", "2a", 0, 0, 0], ["Ge", "2b", 0, 0, 0.5], ["S", "8i", 0.2232, 0.2232, 0.3837]], "relaxed_in": "r²SCAN", "starting_structure": "a calculated one from the Alexandria database"}, "values": {"host_band_gap_eV": 1.23, "stable_charges": [0, -1], "transition_levels": [{"charges": "0/-1", "above_valence_band_eV": 0.05, "below_conduction_band_eV": 1.18, "kind": "shallow acceptor"}], "formation_energy_with_fermi_level_at_valence_band_top_eV": {"+1": 0.9, "0": 0.8, "-1": 0.84}, "formation_energy_with_fermi_level_in_mid_gap_eV": 0.23, "growth_for_these_energies": {"favours_the_defect": "most", "chemical_potentials_from_elements_at_0_K_eV": {"Ag": -0.26, "Hg": -0.48}, "in_equilibrium_with": ["elemental S", "solid HgS from the Materials Project", "solid Ag₄HgGe₂S₇ from the Materials Project", "solid Ag₈GeS₆ from the Materials Project"]}, "opposite_growth": {"chemical_potentials_from_elements_at_0_K_eV": {"Ag": -0.08, "Hg": 0.0}, "in_equilibrium_with": ["elemental Hg", "solid HgS from the Materials Project", "solid Ag₄HgGe₂S₇ from the Materials Project", "solid GeS₂ from the Materials Project"], "adds_to_formation_energy_eV": 0.3}}, "ground_state": {"method": "r²SCAN", "program": "our DFT code", "energy_above_hull_meV_per_atom": 11, "magnetic_order": "none"}, "notes_on_the_results": {"notes": ["Aligned by the mean electrostatic potential, HSE06's valence-band top lies 0.46 eV below r²SCAN's, and its conduction-band bottom 0.23 eV above r²SCAN's, whose gap is 0.54 eV with the supercell's settings. These values leave out spin–orbit coupling, which narrows the ground state's gap by 0.03 eV. Unless it is said below, a deep level stays put while those edges move, so its depth changes by that edge's shift.", "The level (0/−1) is shallow: no deeper state of its hole was found by a search that began in PBEsol, and a hydrogen-like model with a calculated band mass of 0.64 free-electron masses binds it by roughly 0.048 eV. No positive state was found to be stable in the gap (though the crossing (+1/−1) lies only 0.03 eV inside the valence band).", "At a charge of −1, it has 4 S at 2.55 Å, where Hg had 4 S at 2.59 Å.", "At a charge of +1 it or the atoms near it can rearrange, but the best such structure that was found misses being stable by 0.10 eV where it comes nearest: it has 4 S at 2.52 to 2.69 Å, where Hg had 4 S at 2.59 Å, and lies 0.3 Å off the site, and 2 S atoms have moved 1.0 Å off their sites, and two S have formed a bond of 2.10 Å.", "These energies put the crystal 2 meV per atom above its competing phases of other formulas, which is within the functional's error, so it is taken as level with them, which narrows the chemical potentials' range or fixes them.", "With the Fermi level at the valence-band top, the formation energy is 1.17 eV at a charge of +2. By these runs that charge is never stable, and in a larger cell the defect may not keep it.", "With the Fermi level less than 0.39 eV below the conduction-band bottom its energy is below zero, so it would form until it had pushed the Fermi level back.", "The remaining notes are on the crystal's structure and ground state.", "The crystal lies 11 meV per atom above another structure of this formula, one from the Materials Project in space group Pc."], "on_the_method": {"known_error": "This sort of defect wasn't checked systematically, but donors' levels deeper than 0.1 eV were 0.4 eV from measured ones on average, and anion vacancies' 0.6 eV; formation energies were 0.5 eV off for Schottky and Frenkel pairs, nearly all in halides, and a like calculation of neutral oxygen vacancies was 0.8 eV off."}}, "run_times": {"this_property": ["Our DFT code, HSE06 single point with band energies (8 atoms, 75 k-points, bands at 3 k-points): 53 s on 16 vCPUs (AMD EPYC).", "Our DFT code, r²SCAN single point with band energies (8 atoms, 5×5×5 k-mesh, bands at 4 k-points): 11 s on 4 vCPUs (AMD EPYC).", "Our DFT code, r²SCAN DFPT permittivity and Born charges with their ground state (8 atoms, 75 k-points): 4.5 min on 4 vCPUs (AMD EPYC).", "Our DFT code, r²SCAN DFPT Γ-point phonons with their ground state (8 atoms, 75 k-points): 8.2 min on 16 vCPUs (AMD EPYC).", "pydefect, finite-size charge corrections, 23 runs: 2 to 3 s each on 4 vCPUs (AMD EPYC), summing to 50 s.", "Its runs, timed or not, include those on the perfect crystal, and any on an element, but not those behind its hull of competing phases."]}}